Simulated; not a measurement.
{"formula": "Cu3CrS4", "space_group": "I-42m", "property": "magnetocrystalline anisotropy and orbital moments", "method": {"name": "r²SCAN with spin–orbit coupling, in the projected form, by second variation, summed by tetrahedra", "program": "dft", "known_error": "On 20 ferromagnetic metals in our tests, given their measured structures and orders, it had the measured easy direction for 16 and the anisotropy constant within a factor of two for 10, but another order can reverse its sign. r²SCAN has no unique form for spins that can tilt. On 60 random magnets with small cells, in the DFT code but with smearing, older PAW data and coarser k-meshes, the spin–orbit part in its multicollinear form, which we trust less, differed from the projected form's by a median of 21%, and had the other sign for 6. In the projected form, second variation came within 10% of self-consistent runs for 56 of the 58 of those that had both."}, "notes": ["The anisotropy is for 0 K, and includes the dipolar energy. We haven't tested the orbital moments against measurements.", "An element's sites are numbered as they come in the structure.", "The remaining notes are on the crystal's structure and ground state.", "Without a U, r²SCAN can turn an insulating sulfide or selenide with moments into a metal, as r²SCAN did GaV₄S₈ in our tests, though most such metals had no gap in HSE06 either.", "r²SCAN can give a metal moments that are too large, or that the real one lacks, and can choose the wrong order."], "caution": "Some of these results are doubtful; see the notes after them.", "values": {"anisotropy_constant_MJ_per_m3": 0.045, "anisotropy_energy_meV_per_magnetic_atom": 0.039, "easy_axis": "c", "direction_is_clear_of_the_k_point_error": false, "spin_magnetisation_T": 0.08, "orbital_moments_μB": {"spins along c": {"Cu1": 0.025, "Cu2": 0.019, "Cr": -0.016, "S": -0.002}, "spins along a": {"Cu1": 0.018, "Cu2": 0.02, "Cr": -0.016, "S": -0.002}}}, "structure": {"cell": {"a": 5.22, "c": 10.332}, "sites": [["Cu", "2a", 0, 0, 0], ["Cu", "4d", 0, 0.5, 0.25], ["Cr", "2b", 0, 0, 0.5], ["S", "8i", 0.2432, 0.2432, 0.3773]], "relaxed_in": "r²SCAN", "starting_structure": "a calculated one from the Alexandria database"}, "ground_state": {"method": "r²SCAN", "program": "dft", "energy_above_hull_meV_per_atom": 55, "magnetic_order": "ferromagnetic"}, "notes_on_the_results": {"notes": ["Spin–orbit coupling is added to the collinear state by second variation. In r²SCAN the spin moments within atomic spheres are Cu1 −0.18, Cu2 −0.19, Cr 1.87, S −0.11 μB.", "The easy axis comes out as c. Spins at right angles to it, along a, cost 0.039 meV per magnetic atom more, so K = 0.045 MJ/m³, to within about 0.057 from the k-points and how they are summed. K is too near its error, so which direction is easier isn't settled.", "In meV per magnetic atom, the energy along a less that along c is made of +0.042 from spin–orbit coupling in second variation with smearing, −0.002 from removing the smearing and −0.001 from the dipolar fields between the atoms (without a sample's shape). Half the change in each element's spin–orbit energy is Cu +0.043, Cr +0.008, S −0.010. That splits what two elements cause together equally between them, and would add up to the first part if second order were exact.", "Orbital moments are means over a site's atoms, projected on orthogonalised (Löwdin) atomic orbitals, in second variation, and positive where parallel to the atom's spin.", "The anisotropy field 2|K|/M would be 1.34 T and the hardness 2.84, but no field, magnetic hardness or energy product is given as a value, since K's sign isn't settled.", "The dipolar part is summed over the spin density of the run without spin–orbit coupling. It leaves out each atom's field on itself, taking an atom to be all the points that lie nearest to it.", "In its projected form, r²SCAN sees the spin density only along the direction that is being tested, so a tilt of the spins away from that direction has no exchange field.", "The finest k-mesh has 6,615 points. The directions' energies are summed on it by tetrahedra, which have no smearing but converge more slowly with the k-mesh. The density, the spin and orbital moments and the elements' shares have a Gaussian smearing of 0.1 eV. The PAW data and the cutoff, of 528 eV, are the defaults of the DFT code.", "The remaining notes are on the crystal's structure and ground state.", "Another structure of this formula, one built by analogy with a form of Cu₃VS₄, in space group P-43m, lies 9 meV per atom below the crystal."]}, "run_times": {"this_property": ["r²SCAN single point (8 atoms, 245 k-points, spin-polarised): 17 s on 4 vCPUs (Intel Xeon).", "NumPy and SciPy, dipolar sum over the spin density: 5 s on 4 vCPUs (Intel Xeon).", "r²SCAN single point with force-theorem magnetic anisotropy, continued from the converged state, 2 runs (8 atoms, 245 k-points, spin-polarised): 2.3 min (1,960-point k-mesh for the non-self-consistent bands) and 4.6 min (6,615-point k-mesh for the non-self-consistent bands) on 4 vCPUs (Intel Xeon).", "Together these used 29 vCPU-minutes."]}}